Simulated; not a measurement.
{"formula": "Cs4H4Te2O10·10H2O", "space_group": "P-1", "property": "relaxed structure and formation energy", "method": {"name": "r²SCAN", "program": "dft", "known_error": "On oxides and halides in our tests, it missed measured formation enthalpies by 0.07 eV per atom and volumes by 1% on average. Its competing phases and elements may have used any of our builds. Put on one zero, their energies agreed within 0.13 meV per atom in nine of ten, but about one magnetic run in fifty ended in another state."}, "notes": ["A learned potential took the relaxation's first steps, and DFT finished it. No distortion of lower symmetry was looked for, except any that an order of spins or orbitals brings, so the crystal may be unstable against one.", "The values with spin–orbit coupling rest on a further run, with no atom moved. All the others leave it out.", "The hull is built from a list of measured and predicted phases of these elements, in the same method. Most of those were relaxed by a learned potential and then loosely by DFT, which in a few left the potential's cell as it was.", "The formation energy leaves out zero-point energy, which matters with so much hydrogen.", "A label such as Cs1 counts that element's sites, in the structure's order.", "The formation energy is relative to bcc Cs, H₂ molecules, trigonal Te and O₂ molecules.", "Our list of phases has no other structure of this formula, so none was compared.", "The gap in r²SCAN is typically 20 to 30% too narrow, by our tests."], "values": {"formation_energy_eV_per_atom": -1.209, "energy_above_hull_meV_per_atom": 0, "cohesive_energy_eV_per_atom": 3.61, "band_gap_eV": 3.99, "gap_is_direct": false, "least_direct_gap_eV": 4.01, "density_g_per_cm3": 3.32, "volume_Å3_per_atom": 11.31, "magnetic_order": "none", "formation_energy_with_spin_orbit_eV_per_atom": -1.206, "band_gap_with_spin_orbit_eV": 4.0, "least_direct_gap_with_spin_orbit_eV": 4.01, "dimensions_of_bonding": 3, "is_polar": false, "nearest_neighbours_Å": {"H–O": 0.97, "Te–O": 1.86, "Cs–O": 2.95}, "neighbours": {"Cs1": "10 O at 2.95 to 3.53 Å [1 more O at 3.91 Å]", "Cs2": "10 O at 3.04 to 3.71 Å [1 more O at 3.85 Å]", "H1, H2, H3, H4, H5, H6, H7, H8, H10 and H11": "1 O at 0.97 to 0.99 Å, facing 1 O at 1.75 to 1.91 Å (O–H···O 148 to 174°)", "H9 and H12": "1 O at 0.98 to 0.99 Å, facing 1 O at 1.73 to 1.75 Å (O–H···O 171 to 175°)", "Te": "6 O at 1.86 to 2.00 Å [TeO₆ octahedron, angles 77 to 100°]", "O1": "2 H at 0.98 Å (107° apart) and 1 Cs at 3.10 Å", "O2": "3 H (1 at 1.76 and 2 at 1.81 Å) (bonded to other atoms), 1 Te at 1.86 Å and 2 Cs at 3.40 and 3.53 Å", "O3, O5 and O7": "2 H at 0.97 to 0.99 Å (106 to 110° apart) and 3 Cs at 3.04 to 3.34 Å", "O4": "2 H at 0.97 and 0.98 Å (104° apart) and 1 Cs at 3.71 Å", "O6": "1 H at 0.99 Å, 1 Te at 1.99 Å and 2 Cs at 3.15 and 3.35 Å", "O8": "3 H (1 at 1.73, 1 at 1.75 and 1 at 1.80 Å) (bonded to other atoms), 1 Te at 1.86 Å and 1 Cs at 3.21 Å", "O9": "2 Te at 1.98 and 2.00 Å (103° apart) and 2 Cs at 2.95 and 3.24 Å", "O10": "1 H at 0.98 Å, 1 Te at 1.99 Å and 1 Cs at 3.14 Å"}, "shortest_distances_of_other_pairs_Å": {"Cs–Cs": 3.87, "Cs–Te": 3.94}, "lowest_mixture_of_other_formulas": [{"formula": "Cs2H4TeO6", "space_group": "C2/c", "share_of_atoms": 0.52, "formation_energy_eV_per_atom": -1.339, "structure_is_by_analogy": true}, {"formula": "H2O", "space_group": "Cmc2_1", "share_of_atoms": 0.48, "formation_energy_eV_per_atom": -1.045, "structure_is_from": "the Materials Project"}], "energy_above_that_mixture_meV_per_atom": -11}, "structure": {"cell": {"a": 7.275, "b": 8.459, "c": 9.521, "alpha": 101.4, "beta": 98.3, "gamma": 93.88}, "sites": [["Cs", "2i", 0.0571, 0.0528, 0.2097], ["Cs", "2i", 0.4386, 0.6302, 0.7176], ["H", "2i", 0.02, 0.5724, 0.1889], ["H", "2i", 0.0992, 0.4597, 0.3788], ["H", "2i", 0.09, 0.8654, 0.4966], ["H", "2i", 0.0976, 0.3463, 0.6954], ["H", "2i", 0.176, 0.337, 0.476], ["H", "2i", 0.2133, 0.3707, 0.0149], ["H", "2i", 0.2192, 0.6698, 0.0273], ["H", "2i", 0.2769, 0.2112, 0.927], ["H", "2i", 0.3147, 0.6467, 0.1759], ["H", "2i", 0.3414, 0.9382, 0.9231], ["H", "2i", 0.3628, 0.7476, 0.4055], ["H", "2i", 0.4221, 0.8946, 0.0719], ["Te", "2i", 0.3683, 0.0699, 0.6073], ["O", "2i", 0.0629, 0.4513, 0.7444], ["O", "2i", 0.1564, 0.1778, 0.5763], ["O", "2i", 0.211, 0.416, 0.4194], ["O", "2i", 0.2205, 0.594, 0.0918], ["O", "2i", 0.2125, 0.2543, 0.0079], ["O", "2i", 0.2191, 0.8551, 0.5395], ["O", "2i", 0.3124, 0.8737, 0.9937], ["O", "2i", 0.3751, 0.0655, 0.8024], ["O", "2i", 0.4147, 0.0595, 0.4034], ["O", "2i", 0.4572, 0.7286, 0.3418]], "relaxed_in": "r²SCAN", "before_relaxation": {"source": "a guess, made by putting other elements into another crystal's structure, and relaxing or resizing it with learned potentials", "space_group": "P-1", "cell": {"a": 7.284, "b": 8.534, "c": 9.55, "alpha": 101.97, "beta": 98.1, "gamma": 94.06}, "sites": [["Cs", "2i", 0.0598, 0.0377, 0.209], ["Cs", "2i", 0.4397, 0.6289, 0.7067], ["H", "2i", 0.0154, 0.5704, 0.1918], ["H", "2i", 0.086, 0.4484, 0.3766], ["H", "2i", 0.0893, 0.8674, 0.4967], ["H", "2i", 0.1032, 0.3473, 0.6939], ["H", "2i", 0.1658, 0.3281, 0.4737], ["H", "2i", 0.2144, 0.3673, 0.0242], ["H", "2i", 0.2142, 0.6598, 0.0267], ["H", "2i", 0.2794, 0.2105, 0.9338], ["H", "2i", 0.3094, 0.6466, 0.1783], ["H", "2i", 0.3446, 0.9315, 0.9199], ["H", "2i", 0.3597, 0.7531, 0.4056], ["H", "2i", 0.4247, 0.8877, 0.0674], ["Te", "2i", 0.369, 0.0709, 0.6087], ["O", "2i", 0.0691, 0.4522, 0.7425], ["O", "2i", 0.156, 0.1773, 0.5775], ["O", "2i", 0.1971, 0.4027, 0.4132], ["O", "2i", 0.2134, 0.5913, 0.0962], ["O", "2i", 0.2163, 0.2518, 0.0159], ["O", "2i", 0.2182, 0.8564, 0.5377], ["O", "2i", 0.3175, 0.8641, 0.9875], ["O", "2i", 0.3749, 0.0681, 0.804], ["O", "2i", 0.4157, 0.0594, 0.4036], ["O", "2i", 0.4543, 0.7289, 0.3425]]}}, "notes_on_the_results": {"notes": ["Through its 6 O, Te shares an edge with 1 Te. That count leaves out Cs.", "The relaxed crystal is itself among the listed phases, one built by analogy with a form of Rb₂H₁₂TeO₁₀.", "No moments survive from a start with parallel spins.", "The band gap is indirect, from a point near k = (−0.29, 0.21, 0.46) to Γ. The least direct gap lies at Γ. Here k is in the reciprocal axes of the conventional cell."]}, "run_times": {"relaxation_and_ground_state": ["The learned potential PET-MAD, first guess at the structure, which DFT may not use (50 atoms): 23 s on 4 vCPUs (AMD EPYC).", "r²SCAN single point, 2 runs (50 atoms): 8 s (12 k-points) and 20 s (18 k-points, spin-polarised) on 16 vCPUs (Intel Xeon).", "r²SCAN relaxation, 2 runs (50 atoms): 29 s (75 k-points, 2 steps) and 32 s (18 k-points, 9 steps) on 16 vCPUs (Intel Xeon).", "r²SCAN single point with band energies, 2 runs (50 atoms, 18 k-points): 13 s (bands at 85 k-points) and 17 s (bands at 23 k-points) on 16 vCPUs.", "r²SCAN+SOC single point with band energies (50 atoms, 12 k-points, bands at 13 k-points): 13 s on 16 vCPUs (AMD EPYC).", "Together these used 37 vCPU-minutes."]}}